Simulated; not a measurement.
{"formula": "Y3MgAlS7", "space_group": "P6_3", "property": "spin–orbit splittings at the band edges", "method": {"name": "r²SCAN with spin–orbit coupling", "program": "dft", "known_error": "In our tests on 11 semiconductors with no atom heavier than tellurium, r²SCAN's split-off energies were typically 5% under the measured ones (in Carrier and Wei, arXiv:cond-mat/0403409), while its gaps are usually too narrow, and its spin splittings have had only one test against measurement (Sakano et al., arXiv:1205.3005)."}, "notes": ["The bands, and so the gap, were made self-consistent with spin–orbit coupling, with no atom moved.", "Coordinates of k are in the reciprocal axes of the conventional cell.", "The remaining notes are on the crystal's structure and ground state.", "The gap in r²SCAN is typically 20 to 30% too narrow, by our tests."], "structure": {"cell": {"a": 9.7, "c": 6.163}, "sites": [["Y", "6c", 0.1521, 0.3811, 0], ["Mg", "2a", 0, 0, 0.3305], ["Al", "2b", "1/3", "2/3", 0.4237], ["S", "2b", "1/3", "2/3", 0.7867], ["S", "6c", 0.0937, 0.5734, 0.2677], ["S", "6c", 0.1054, 0.2428, 0.5907]], "relaxed_in": "r²SCAN", "starting_structure": "a guess, made by putting other elements into another crystal's structure, and relaxing or resizing it with learned potentials"}, "values": {"r²SCAN_gap_without_the_coupling_eV": 2.94, "r²SCAN_gap_with_the_coupling_eV": 2.9, "valence_top_at": "near k = (0, 0, 0.02)", "conduction_bottom_at": "near k = (0.33, 0.33, 0.42)", "valence_spin_splitting_meV": 5, "valence_spin_splitting_coefficient_α_eV_Å": 0.12, "conduction_spin_splitting_meV": 13}, "ground_state": {"method": "r²SCAN", "program": "dft", "energy_above_hull_meV_per_atom": 18, "magnetic_order": "none"}, "notes_on_the_results": {"notes": ["Without the coupling, the valence edge at Γ has three levels within 258 meV. With it, the second pair of levels there lies 62 meV lower than the first, and the third 303 meV lower. The closest fit to one threefold level has a split-off energy of 106 meV. That doesn't count as a value, since unrelated levels can fit an energy so far under their spread by chance.", "Without the coupling, the conduction edge isn't a threefold level that lies clear of the other bands, so it gets no split-off energy.", "Spins at the valence edge: the band's two branches lie 5.2 meV apart. The edge lies 0.021 Å⁻¹ from Γ, where time reversal makes them meet, and 1.3 meV higher than the band there. Near Γ they part by 2αk, with a linear coefficient α of 0.12 eV Å along [0 0 1] and next to nothing across it. The spins keep mostly to one axis, along [0 0 1]. Their component along it makes up 100% of their squared length, with each direction of k weighted by its splitting squared. Rashba's pattern makes up 0% of the spins' squared length, with the same weights.", "Spins at the conduction edge: the band's two branches lie 13 meV apart, with their spins along [0 0 1]. The edge is a valley away from the k-points at which time reversal makes them meet, so it has no linear coefficient."]}, "run_times": {"this_property": ["r²SCAN+SOC single point with band energies (24 atoms, 36 k-points, with a search for the band edges over many further k-points): 77 s on 16 vCPUs (AMD EPYC)."]}}